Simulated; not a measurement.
{"formula": "Ba2SrGa2As4", "space_group": "C2/m", "property": "Seebeck coefficient against doping and temperature", "of": {"carriers": "holes"}, "method": {"name": "Boltzmann equation at a constant relaxation time, on r²SCAN's bands with spin–orbit coupling and without rVV10", "program": "The DFT code and BoltzTraP2 26.3.1", "known_error": "In our tests on 18 doped crystals with gaps under 1 eV in r²SCAN, it missed 76 measured coefficients by 24 μV/K in the median, and nine in ten by under 100."}, "notes": ["BoltzTraP2 interpolated the bands from 458 k-points that symmetry leaves distinct, and misses further points near the edges by about 1 meV.", "The undoped values hang on the gap, and the coefficient above all on the assumption that electrons and holes have the same relaxation time.", "Each mass is that of one parabolic band with as many holes and the same conductivity or Seebeck coefficient. Those are of the holes alone, and count the undoped crystal's own among them.", "The values without an axis are for grains of all orientations side by side. In so low a symmetry the axes are the conductivity's principal ones, which are found anew at each doping and temperature.", "While one sign of carrier conducts, the coefficient depends on how the relaxation time changes with energy, and not on its length. The second set of values has scattering in proportion to the density of states, which in doped crystals missed measurements by more, nearly always falling short, and sometimes had the wrong sign.", "The highest power factor is sought among the dopings of 10¹⁷ to 10²¹ per cm³ that give the coefficient the carriers' own sign, and leave the Fermi level within 0.5 eV of the gap.", "Doping only moves the Fermi level in the static crystal's bands, which is crude at 10²¹ per cm³. Phonon drag and polarons are left out, and whether the crystal can be so doped or so heated isn't calculated."], "caution": "Some of these results are doubtful; see the notes after them.", "structure": {"cell": {"a": 16.206, "b": 4.212, "c": 7.814, "beta": 110.04}, "sites": [["Ba", "4i", 0.1275, 0, 0.5511], ["Sr", "2a", 0, 0, 0], ["Ga", "4i", 0.3325, 0, 0.0261], ["As", "4i", 0.2122, 0, 0.1787], ["As", "4i", 0.4736, 0, 0.2663]], "relaxed_in": "r²SCAN+rVV10", "starting_structure": "a calculated one from the Alexandria database"}, "values": {"net_doping_per_cm3": [1e+18, 1e+19, 1e+20, 1e+21], "seebeck_coefficient_microvolt_per_K": {"300 K": [68, 297, 139, 41], "600 K": [-80, 7, 200, 71], "900 K": [-74, -55, 113, 98]}, "seebeck_coefficient_with_scattering_by_density_of_states_microvolt_per_K": {"300 K": [-58, 231, 90, -4], "600 K": [-130, -78, 119, 18], "900 K": [-130, -122, -7, 38]}, "seebeck_coefficient_by_axis_microvolt_per_K": {"best conducting": {"300 K": [-269, 304, 130, 33], "600 K": [-235, -185, 204, 62], "900 K": [-186, -176, -4, 90]}, "second": {"300 K": [357, 273, 178, 58], "600 K": [238, 266, 202, 93], "900 K": [228, 234, 227, 116]}, "third": {"300 K": [272, 298, 125, 10], "600 K": [71, 141, 184, 29], "900 K": [50, 67, 156, 58]}}, "conductivity_over_relaxation_time_1e18_per_ohm_m_s": {"300 K": [0.12, 0.48, 4.6, 35], "600 K": [1.7, 1.6, 4.4, 31], "900 K": [5.0, 4.8, 5.5, 27]}, "conductivity_over_relaxation_time_by_axis_1e18_per_ohm_m_s": {"best conducting": {"300 K": [0.16, 0.9, 8.4, 51], "600 K": [3.2, 2.6, 7.2, 45], "900 K": [10, 9.7, 7.5, 39]}, "second": {"300 K": [0.15, 0.28, 2.9, 42], "600 K": [1.3, 1.6, 3.8, 38], "900 K": [3.3, 3.5, 6.9, 34]}, "third": {"300 K": [0.051, 0.27, 2.5, 11], "600 K": [0.52, 0.57, 2.1, 9.7], "900 K": [1.3, 1.3, 2.0, 8.2]}}, "undoped_seebeck_coefficient_microvolt_per_K": {"300 K": -148, "600 K": -90, "900 K": -76}, "undoped_seebeck_coefficient_with_scattering_by_density_of_states_microvolt_per_K": {"300 K": -215, "600 K": -135, "900 K": -131}, "undoped_seebeck_coefficient_by_axis_microvolt_per_K": {"best conducting": {"300 K": -374, "600 K": -239, "900 K": -187}, "second": {"300 K": 244, "600 K": 233, "900 K": 228}, "third": {"300 K": 105, "600 K": 62, "900 K": 48}}, "undoped_conductivity_over_relaxation_time_1e18_per_ohm_m_s": {"300 K": 0.12, "600 K": 1.7, "900 K": 5.0}, "undoped_conductivity_over_relaxation_time_by_axis_1e18_per_ohm_m_s": {"best conducting": {"300 K": 0.23, "600 K": 3.3, "900 K": 10}, "second": {"300 K": 0.11, "600 K": 1.3, "900 K": 3.2}, "third": {"300 K": 0.04, "600 K": 0.51, "900 K": 1.3}}, "undoped_carriers_of_each_sign_per_cm3": {"300 K": 8.5e+17, "600 K": 1.3e+19, "900 K": 4.5e+19}, "fermi_level_below_the_valence_band_top_eV": {"300 K": [-0.08, -0.02, 0.06, 0.25], "600 K": [-0.1, -0.08, 0.02, 0.23], "900 K": [-0.11, -0.1, -0.03, 0.21]}, "conductivity_mass_in_electron_masses": {"300 K": [0.59, 0.59, 0.61, 0.81], "600 K": [0.65, 0.65, 0.67, 0.91], "900 K": [0.77, 0.77, 0.79, 1.0]}, "seebeck_mass_in_electron_masses": {"300 K": [1.1, 1.1, 1.2, 1.4], "600 K": [1.2, 1.2, 1.2, 1.2], "900 K": [1.2, 1.2, 1.3, 1.2]}, "highest_power_factor_over_relaxation_time_1e10_W_per_m_K2_s": {"300 K": 9.2, "600 K": 24, "900 K": 31}, "doping_at_that_power_factor_per_cm3": {"300 K": 2e+20, "600 K": 3e+20, "900 K": 5e+20}, "seebeck_coefficient_at_that_power_factor_microvolt_per_K": {"300 K": 107, "600 K": 138, "900 K": 134}, "gap_of_these_bands_eV": 0.16}, "ground_state": {"method": "r²SCAN+rVV10", "program": "dft", "energy_above_hull_meV_per_atom": 20, "magnetic_order": "none"}, "notes_on_the_results": {"notes": ["The undoped crystal's own electrons and holes change the coefficient by 10 μV/K or more up to 10¹⁹ per cm³ at 300 K, up to 10²⁰ at 600 K and up to 10²⁰ at 900 K, and the second set's often at heavier doping and lower temperature too. Those values, of which some even have their sign reversed, hang on the gap, and on giving electrons and holes the same relaxation time. r²SCAN usually makes a gap too narrow. HSE06 gives these bands a gap of 0.44 eV.", "The bands have a gap of 0.16 eV, against a gap of 0.17 eV without spin–orbit coupling.", "Within 0.3 eV of their top, the valence bands have maxima at a point near k = (1, 0.1, 0) (2 valleys) and at the zone-boundary point k = (1, 0, −0.5) (one valley, 0.08 eV lower). Here k is in the reciprocal axes of the conventional cell. Valleys with a barrier of under 15 meV between them count as one.", "The remaining notes are on the crystal's structure and ground state.", "In r²SCAN+rVV10, a gap as narrow as this crystal's is often half the real one, or less."]}, "run_times": {"this_property": ["r²SCAN single point, 2 runs (9 atoms): 9 s (36 k-points) and 16 s (160 k-points) on 4 vCPUs (AMD EPYC).", "r²SCAN single point with band energies (9 atoms, 96 k-points, bands at 138 k-points): 13 s on 16 vCPUs (AMD EPYC).", "r²SCAN single point with band energies (9 atoms, 96 k-points, bands at 31 k-points): 15 s on 4 vCPUs (AMD EPYC).", "r²SCAN+SOC single point with band energies, 4 runs (9 atoms, 80 k-points): from 34 s (bands at 50 k-points) to 88 s (bands at 253 k-points) on 16 vCPUs (Intel Xeon), summing to 3.4 min.", "BoltzTraP2, band interpolation and Boltzmann transport (9 atoms, 7 bands, 458 irreducible k-points): 21 s on 4 vCPUs (AMD EPYC).", "BoltzTraP2, band interpolation and search for valleys (9 atoms, 7 bands, 458 irreducible k-points): 16 s on 4 vCPUs (AMD EPYC).", "Together these used 63 vCPU-minutes."]}}